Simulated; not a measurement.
{"formula": "MgSiO3", "space_group": "Pbca", "property": "Seebeck coefficient against doping and temperature", "of": {"carriers": "holes"}, "method": {"name": "Boltzmann equation at a constant relaxation time, on r²SCAN's bands with spin–orbit coupling", "program": "The DFT code and BoltzTraP2 26.3.1", "known_error": "In our only tests with gaps over 1 eV in r²SCAN, on three oxides and TiCoSb, whose gaps reach 2.2 eV, it fell short of all 14 measured coefficients, typically by a third. Our checks add no k-points between the lines that a note describes, so a value can occasionally be off by several times what they show, above all where many bands cross near an edge, as in a supercell."}, "notes": ["Each mass is that of one parabolic band with as many holes and the same conductivity or Seebeck coefficient.", "The values without an axis are for grains of all orientations side by side.", "While one sign of carrier conducts, the coefficient depends on how the relaxation time changes with energy, and not on its length. The second set of values has scattering in proportion to the density of states, which in doped crystals missed measurements by more, nearly always falling short, and sometimes had the wrong sign.", "Doping only moves the Fermi level in the static crystal's bands, which is crude at 10²¹ per cm³. Phonon drag and polarons are left out, and whether the crystal can be so doped or so heated isn't calculated.", "The remaining notes are on the crystal's structure and ground state.", "The gap in r²SCAN is typically 20 to 30% too narrow, by our tests."], "caution": "Some of these results are doubtful; see the notes after them.", "structure": {"cell": {"a": 5.174, "b": 18.238, "c": 8.811}, "sites": [["Mg", "8c", 0.1359, 0.1241, 0.1543], ["Mg", "8c", 0.143, 0.1232, 0.5128], ["Si", "8c", 0.0497, 0.7284, 0.6582], ["Si", "8c", 0.2004, 0.0265, 0.8373], ["O", "8c", 0.0327, 0.6833, 0.1596], ["O", "8c", 0.0412, 0.6889, 0.4973], ["O", "8c", 0.1062, 0.5525, 0.6939], ["O", "8c", 0.1674, 0.1969, 0.7213], ["O", "8c", 0.1882, 0.5674, 0.9827], ["O", "8c", 0.1987, 0.5623, 0.3402]], "relaxed_in": "r²SCAN", "starting_structure": "a measured one from the Crystallography Open Database"}, "values": {"net_doping_per_cm3": [1e+18, 1e+19, 1e+20, 1e+21], "seebeck_coefficient_microvolt_per_K": {"300 K": [728, 529, 331, 136], "600 K": [775, 577, 378, 177], "900 K": [800, 601, 402, 202]}, "seebeck_coefficient_with_scattering_by_density_of_states_microvolt_per_K": {"300 K": [713, 514, 316, 123], "600 K": [762, 563, 365, 164], "900 K": [787, 589, 390, 189]}, "seebeck_coefficient_by_axis_microvolt_per_K": {"a": {"300 K": [723, 524, 326, 129], "600 K": [765, 567, 368, 166], "900 K": [786, 588, 389, 187]}, "b": {"300 K": [null, null, null, null], "600 K": [null, null, null, null], "900 K": [null, null, null, null]}, "c": {"300 K": [748, 549, 352, 164], "600 K": [803, 605, 406, 207], "900 K": [828, 629, 430, 230]}}, "conductivity_over_relaxation_time_1e18_per_ohm_m_s": {"300 K": [0.0042, 0.042, 0.42, 3.8], "600 K": [0.003, 0.03, 0.3, 2.7], "900 K": [0.0022, 0.022, 0.22, 2.0]}, "conductivity_over_relaxation_time_by_axis_1e18_per_ohm_m_s": {"a": {"300 K": [0.0097, 0.097, 0.96, 8.5], "600 K": [0.0066, 0.066, 0.65, 5.8], "900 K": [0.0046, 0.046, 0.45, 4.0]}, "b": {"300 K": [null, null, null, null], "600 K": [null, null, null, null], "900 K": [null, null, null, null]}, "c": {"300 K": [0.0014, 0.014, 0.14, 1.4], "600 K": [0.0012, 0.012, 0.12, 1.2], "900 K": [0.001, 0.01, 0.1, 0.98]}}, "fermi_level_below_the_valence_band_top_eV": {"300 K": [-0.17, -0.11, -0.05, 0.03], "600 K": [-0.38, -0.26, -0.14, -0.01], "900 K": [-0.61, -0.43, -0.25, -0.07]}, "conductivity_mass_in_electron_masses": {"300 K": [6.7, 6.7, 6.8, 7.5], "600 K": [9.3, 9.3, 9.4, 10], "900 K": [13, 13, 13, 14]}, "seebeck_mass_in_electron_masses": {"300 K": [6.1, 6.1, 6.1, 5.3], "600 K": [4.4, 4.4, 4.4, 3.9], "900 K": [3.6, 3.6, 3.5, 3.3]}, "highest_power_factor_over_relaxation_time_1e10_W_per_m_K2_s": {"300 K": 7.5, "600 K": 8.6, "900 K": 8.1}, "doping_at_that_power_factor_per_cm3": {"300 K": 6e+20, "600 K": 8e+20, "900 K": 1e+21}, "seebeck_coefficient_at_that_power_factor_microvolt_per_K": {"300 K": 181, "600 K": 194, "900 K": 202}, "gap_of_these_bands_eV": 5.69}, "ground_state": {"method": "r²SCAN", "program": "dft", "energy_above_hull_meV_per_atom": 0, "magnetic_order": "none"}, "notes_on_the_results": {"notes": ["The holes are so heavy that they may hop rather than move in bands, which the calculation assumes.", "The bands have a gap of 5.69 eV, against a gap of 5.69 eV without spin–orbit coupling.", "The sums count the calculated bands' states within 1.2 eV of the band edges, with BoltzTraP2's limit on the Fermi function's argument (fd._FD_XMAX) set to 60. For the second set, our script finds the mean squared velocity at each energy in bins of 0.005 meV, on up to eight randomly shifted k-meshes.", "BoltzTraP2 interpolated the bands from 378 k-points that symmetry leaves distinct, and misses further points near the edges by about 1 meV. The crystal's lattice planes lie up to 18.2 Å apart, so each k-point near a band edge was put on a line of 16 across the zone, at right angles to those planes. As a check, the sums were repeated with lines of half as many, and with a Fourier series that is smoother from one line to the next, each time with other random shifts. That changes the given tables of Seebeck coefficients and conductivities by 2% or less, with a coefficient's size taken as at least 86 μV/K and at most 500. Any that it changes by over 5%, or doesn't give, is null, as is an axis's coefficient wherever its conductivity is. So is any mass or power factor that rests on one, or itself changes by over 10%, or whose best doping isn't settled.", "The highest power factor is sought among the dopings of 10¹⁷ to 10²¹ per cm³ that give the coefficient the carriers' own sign, and leave the Fermi level within 0.5 eV of the gap. At 900 K it is still rising at one of those limits."]}, "run_times": {"this_property": ["r²SCAN+SOC single point with band energies, 3 runs (80 atoms, 12 k-points): from 85 s (bands at 18 k-points) to 2.7 min (bands at 51 k-points) on 16 vCPUs, summing to 6.4 min.", "r²SCAN+SOC single point with band energies, 4 runs (80 atoms, 12 k-points): from 3.4 min to 18 min (both of those: bands at 77 k-points) on 16 vCPUs (Intel Xeon), summing to 42 min.", "BoltzTraP2, band interpolation and Boltzmann transport, 3 runs (80 atoms, 39 bands): from 35 s (210 irreducible k-points) to 60 s (378 irreducible k-points) on 4 vCPUs (AMD EPYC), summing to 2.5 min.", "Together these used 13 vCPU-hours."]}}